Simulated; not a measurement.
{"formula": "RbHfF5", "space_group": "Cmce", "property": "point defect", "of": {"defect": "Sc on Hf's site"}, "method": {"name": "DD-RSH-CAM supercell at one k-point, with the atoms held where r²SCAN left them after a search in PBEsol, and corrected for its size", "program": "VASP 6.6.1, with our DFT code for the band gap and the permittivities, and pydefect 0.10.1 for the correction", "known_error": "Four deep acceptors' levels were 0.4 to 1.2 eV deeper than measured."}, "notes": ["Charges from +3 to −1 were calculated, in a supercell of 84 atoms whose images lie 11.1 Å apart. There, at one mean-value k-point, away from Γ, VASP relaxed 18 defect structures with PBEsol, and then, with r²SCAN, the best at each charge that the defect held. A relaxation stops, often at its first step in the second functional, once it is predicted to gain under 4 meV more in the first or 8 meV in the second, and that gain is counted. One that runs out of steps may have up to 50 meV left. The size correction (after Kumagai and Oba) uses a static permittivity of 6.3 to 9.2 by axis.", "Where Sc has a partly filled d or f shell, its levels are less sure, since its structures and spins come from semilocal functionals, and a hybrid too can misplace such a shell.", "This Sc has no valence electron left to give once the defect's charge is −1, so at +1 the further holes are on the host's atoms. Only the nearest neighbours are listed, so longer bonds may be left out.", "The remaining notes are on the crystal's structure and ground state.", "The gap of a halide in r²SCAN is typically 25 to 35% too narrow, by our tests."], "caution": "Some of these results are doubtful; see the notes after them.", "values": {"host_band_gap_eV": 13.19, "stable_charges": [1, 0, -1], "transition_levels": [{"charges": "+1/0", "above_valence_band_eV": 2.69, "below_conduction_band_eV": 10.51}, {"charges": "0/-1", "above_valence_band_eV": 4.09, "below_conduction_band_eV": 9.1}]}, "structure": {"cell": {"a": 13.326, "b": 7.921, "c": 7.917}, "sites": [["Rb", "8d", 0.2033, 0, 0], ["Hf", "8f", 0, 0.1621, 0.3385], ["F", "8d", 0.4121, 0, 0], ["F", "8f", 0, 0.063, 0.7907], ["F", "8f", 0, 0.2096, 0.0643], ["F", "16g", 0.1443, 0.2142, 0.2895]], "relaxed_in": "r²SCAN", "starting_structure": "a measured one from the Crystallography Open Database"}, "ground_state": {"method": "r²SCAN", "program": "our DFT code", "energy_above_hull_meV_per_atom": 0, "magnetic_order": "none"}, "notes_on_the_results": {"notes": ["VASP then ran DD-RSH-CAM on four of the defect's structures and on the perfect cell, with the atoms held. Those are the states that were stable in r²SCAN or might become so, with any other spin that lay lowest in PBEsol but that neither of the two could hold, and the hybrid hasn't tested any other charge. The valence-band top is the perfect cell's highest level, moved by r²SCAN's step from its k-point to the true top, and the gap of 13.2 eV is DD-RSH-CAM's by our DFT code. These values leave out spin–orbit coupling, which narrows the ground state's gap by 0.03 eV. DD-RSH-CAM's share of exact exchange falls from 100% at short range to 44% at long range, which is the inverse of the crystal's electronic permittivity, and is half way between at 0.3 Å. Where a band edge is made of d levels whose shell isn't full, DD-RSH-CAM's gap can be far too wide: by 1 to 3 eV in the monoxides from MnO to NiO (Liu et al., 2020, J. Phys.: Condens. Matter 32, 015502). In our tests it is 0.7 eV too wide in TiO₂, whose shell is empty, and in LiCoO₂, whose cobalt has no moment, it is 6.5 eV where HSE06 gives 4.2.", "As the Fermi level rises through the gap, the defect's charge goes from +1 to 0, then −1. (+1/0) lies 2.69 eV above the valence-band top and 10.51 eV below the conduction-band bottom. (0/−1) lies 4.09 eV above the valence-band top and 9.10 eV below the conduction-band bottom.", "Counting from the valence-band top, the study from r²SCAN's energies, in HSE06's gap of 9.1 eV, has (+1/0) at 0.78 eV; (0/−1) at 1.76 eV. That puts (+1/0) 8.33 eV and (0/−1) 7.36 eV below HSE06's conduction-band bottom.", "At a charge of −1, it has 8 F at 1.99 to 2.32 Å, where Hf had 8 F at 2.00 to 2.21 Å. At a charge of 0, with one unpaired electron and 92% of the atoms' spin on two F, it has 7 F at 1.94 to 2.21 Å, where Hf had 8 F at 2.00 to 2.21 Å (of which 1 F is now 2.51 Å away). At a charge of +1, it has 7 F at 1.90 to 2.24 Å, where Hf had 8 F at 2.00 to 2.21 Å (of which 1 F is now 2.80 Å away), and lies 0.4 Å off the site, and two F have formed a bond of 1.64 Å.", "In DD-RSH-CAM some of the charge is in a band at a charge of +3, so that state is left out.", "At a charge of +1, DD-RSH-CAM leaves a force of 2.7 eV/Å, net of any in the perfect cell, on an atom, so that state might gain up to some tenths of an eV by relaxing.", "In the study in r²SCAN, the last hole at a charge of +1 is bound hardly more deeply, if at all, than one that traps itself in the perfect crystal, which gains 2.23 eV with its self-interaction avoided. So it may belong or pass to the host, and that charge may not be stable.", "The remaining notes are on the crystal's structure and ground state.", "The crystal's relaxation began in space group P2_1/c with 28 atoms in the primitive cell, and ended within 0.03 Å of the higher symmetry of space group Cmce."]}, "run_times": {"this_property": ["Our DFT code, r²SCAN DFPT permittivity and Born charges with their ground state (28 atoms, 3×3×3 k-mesh, further k-points of its own for the field's response): 33 s on 16 vCPUs (AMD EPYC).", "Our DFT code, RPA@r²SCAN dielectric matrix at one q-point with its ground state (28 atoms, 1 k-point, 1,743 empty bands, 150 eV screening cutoff): 57 s on 16 vCPUs (Intel Xeon).", "Our DFT code, DD-RSH-CAM single point (28 atoms, 20 k-points): 3.5 min on 16 vCPUs (Intel Xeon).", "Our DFT code, DD-RSH-CAM's screened stand-in single point with band energies (28 atoms, 20 k-points, bands at 3 k-points): 4.9 min on 16 vCPUs (Intel Xeon).", "Our DFT code, r²SCAN single point (28 atoms, 3×3×3 k-mesh): 22 s on 4 vCPUs (Intel Xeon).", "Our DFT code, r²SCAN single point (28 atoms, 90 k-points): 8 s on 16 vCPUs (AMD EPYC).", "Our DFT code, HSE06 single point with band energies (28 atoms, 20 k-points, bands at 3 k-points): 3.7 min on 16 vCPUs (AMD EPYC).", "Our DFT code, r²SCAN single point with band energies (28 atoms, 48 k-points, bands at 4 k-points): 14 s on 16 vCPUs (Intel Xeon).", "Our DFT code, r²SCAN DFPT Γ-point phonons, permittivity and Born charges with their ground state (28 atoms, 3×3×3 k-mesh, further k-points of its own for the field's response): 77 s on 16 vCPUs (AMD EPYC).", "pydefect, finite-size charge corrections, 21 runs: 2 to 4 s each on 4 vCPUs, summing to 53 s.", "Its runs, timed or not, include those on the perfect crystal, and the semilocal search for the defect's structures."]}}